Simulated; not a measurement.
{"formula": "Cu9In4", "space_group": "P-43m", "property": "dilute substitutional solute", "of": {"solute": "Sr"}, "method": {"name": "r²SCAN supercell, relaxed in a fixed cell and corrected for its strain", "program": "dft", "known_error": "In pure non-magnetic metals, plain r²SCAN missed 22 measured heats of solution by 0.13 eV on average and up to 0.5, 32 changes of volume by 0.6 Å³ and up to 3.8, with transition metals' the worst, and 18 bindings with a vacancy by 0.07 eV and up to 0.2, and all three heats at saturation were 0.3 to 0.7 eV too high; no compound was checked."}, "notes": ["An element's sites are numbered in the order in which the structure lists them."], "values": {"replaces": "In", "site": ["In", "4e", 0.6328, 0.6328, 0.6328], "heat_of_solution_from_its_element_eV": 0.75, "chemical_potential_of_the_replaced_atom_for_that_heat_from_its_element_eV": -0.12, "heat_of_solution_at_saturation_eV": 2.68, "change_of_volume_Å3_per_solute_atom": 18.3}, "structure": {"cell": {"a": 9.093}, "sites": [["Cu", "4e", 0.0975, 0.0975, 0.0975], ["Cu", "4e", 0.3343, 0.3343, 0.3343], ["Cu", "4e", 0.8305, 0.8305, 0.8305], ["Cu", "6f", 0.3526, 0, 0], ["Cu", "6g", 0.1425, 0.5, 0.5], ["Cu", "12i", 0.1744, 0.1744, 0.5287], ["In", "4e", 0.6328, 0.6328, 0.6328], ["In", "12i", 0.3081, 0.3081, 0.0361]], "relaxed_in": "r²SCAN", "starting_structure": "a calculated one from the Materials Project"}, "ground_state": {"method": "r²SCAN", "program": "dft", "energy_above_hull_meV_per_atom": 16, "magnetic_order": "none"}, "notes_on_the_results": {"notes": ["One atom of Sr took the place of one of In or Cu in a supercell of 104 atoms that repeats every 12.9 Å, and the atoms were relaxed in the fixed cell. Each of eight unlike sites was calculated.", "Its heat of solution on In1 is 0.75 eV, counted from fcc Sr (space group Fm-3m, ferromagnetic in r²SCAN, unlike the real metal; the moments lower that metal by about 8 meV per Sr atom). That is for the growth of the host that favours the solute most, with a chemical potential, counted from the element at 0 K, of −0.12 eV for In, in equilibrium with solid Cu₇In₃ from the Materials Project and solid Cu₁₀In₇ from the Materials Project. The heat would be 0.95 eV on In2, 1.62 eV on Cu6, 1.73 eV on Cu1, 2.05 eV on Cu4, 2.11 eV on Cu5, 2.24 eV on Cu3 and 2.44 eV on Cu2, in the growth that favours each. At saturation the heat on In1 is 2.68 eV, with chemical potentials, counted from the elements at 0 K, of −1.93 eV for Sr and −0.12 eV for In, in equilibrium with solid Cu₇In₃ from the Materials Project, solid Cu₁₀In₇ from the Materials Project and solid SrCu₇In₆ from the Materials Project. The higher the heat at saturation, the less dissolves.", "With the Sr on In1, relaxing moves the nearest atoms: 10 Cu by 0.13 to 0.44 Å outwards. The Sr ends 0.27 Å off the site, and as nearest neighbours has 10 Cu at 2.95 to 3.08 Å and 3 In at 3.53 Å. By the cell's stress and the host's bulk modulus, each atom of Sr would swell the crystal by 18.3 Å³, or 126% of a mean atom's volume. For the fixed cell's strain, 0.05 eV has been taken off its energy there. For a large misfit, larger cells changed the heats by up to 0.2 eV in our three tests, and may change them by more. This state has no moments, and no run started with one on the solute.", "On In2 the Sr would change the volume by +17.3 Å³, and has 11 Cu at 2.78 to 3.09 Å. On Cu6 it would change the volume by +27.5 Å³, and has 8 Cu at 2.75 to 3.15 Å and 5 In at 3.02 to 3.05 Å. On Cu1 it would change the volume by +26.4 Å³, and has 10 Cu at 2.87 to 3.12 Å and 3 In at 3.00 Å. On Cu4 it would change the volume by +27.2 Å³, and has 9 Cu at 2.75 to 3.00 Å and 4 In at 3.12 Å.", "With the Sr on Cu3, a check fails. Of the 65 atoms over 5.0 Å away, it moves 11 by more than the 0.5 Å that is allowed. The largest such move is In's 1.27 Å, so the supercell may be too small for it, or the crystal unstable. That bears only on a much dearer site's figure.", "No site between the atoms was calculated. Each cell was relaxed again after the Sr had been pushed 0.3 Å off its place, so that no symmetry could hold it. That lowered the cell's energy by 0.09 eV for the lone Sr on Cu1, 1.20 eV for the lone Sr on Cu3 and 0.13 eV for the lone Sr on Cu2, and the results above are for those forms. A lower form may still have been missed. Zero-point motion and the entropy of vibrations are left out."]}, "run_times": {"this_property": ["Choice of a supercell: 1 s on 16 vCPUs (AMD EPYC).", "r²SCAN single point, 29 runs: from 46 s (52 atoms, 250 k-points) to 36 min (104 atoms, 5×5×5 k-mesh) on 16 vCPUs, summing to 4.7 h.", "r²SCAN relaxation in a fixed cell, 27 runs (104 atoms, 16 k-points): from 43 s (5 steps) to 22 min (13 steps) on 16 vCPUs, summing to 2.3 h.", "Together these used 112 vCPU-hours.", "Its runs, timed or not, include those on the perfect crystal, but not any shared ones behind its elements' energies and its competing phases."]}}